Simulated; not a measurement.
{"formula": "KZnMoF6", "space_group": "Imma", "property": "effective masses", "method": {"name": "r²SCAN+U without spin–orbit coupling or phonons, as the bare bands' conductivity masses, averaged over each edge's carriers at 300 K", "program": "The DFT code and BoltzTraP2 26.3.1"}, "notes": ["A carrier's mass is the harmonic mean over directions.", "The distance to the next band is the least at one k-point, among the states within 0.1 eV of the edge.", "The moments are held in their order, which a real crystal may have lost at 300 K. Another order, even of nearly the same energy, can halve or double a heavy mass.", "These masses can depend strongly on the U, and with the same U two codes differed by a quarter in one of our tests. Real carriers in such a crystal may hop as small polarons, which are left out.", "Coordinates of k are in the reciprocal axes of the conventional cell.", "The remaining notes are on the crystal's structure and ground state.", "The gap in r²SCAN+U may be too narrow, but a U on Mo or W can also open a gap in a crystal that is really a metal.", "r²SCAN+U can choose the wrong magnetic order, or give one to a crystal that really has none."], "caution": "Some of these results are doubtful; see the notes after them.", "structure": {"cell": {"a": 7.34, "b": 7.592, "c": 10.773}, "sites": [["K", "4e", 0, 0.25, 0.5471], ["Zn", "4c", 0.25, 0.25, 0.25], ["Mo", "4a", 0, 0, 0], ["F", "4e", 0, 0.25, 0.3036], ["F", "4e", 0, 0.25, 0.921], ["F", "16j", 0.2147, 0.0609, 0.115]], "relaxed_in": "r²SCAN+U (U = 2.7 eV on Mo)", "starting_structure": "a calculated one from the Alexandria database"}, "values": {"electron_mass_mₑ": 0.61, "electron_masses_by_direction_mₑ": {"along a": 0.57, "along c": 0.6, "along b": 0.65}, "electron_density_of_states_mass_mₑ": 0.6, "effective_density_of_conduction_states_at_300_K_per_cm3": 1.2e+19, "conduction_bottom_at": "Γ", "distance_to_the_next_conduction_band_of_its_spin_eV": 0.48, "hole_mass_mₑ": 32, "hole_masses_by_direction_mₑ": {"along c": 23, "along a": 35, "along b": 46}, "hole_density_of_states_mass_mₑ": 22, "effective_density_of_valence_states_at_300_K_per_cm3": 2.6e+21, "valence_top_at": "zone-boundary point k = (0, 0.5, 0.5)", "distance_to_the_next_valence_band_of_its_spin_eV": 0.0}, "ground_state": {"method": "r²SCAN+U", "program": "dft", "energy_above_hull_meV_per_atom": 39, "magnetic_order": "antiferromagnetic"}, "notes_on_the_results": {"notes": ["The valence band comes within 0.02 eV of its top at Γ too."], "on_the_method": {"known_error": "We have no test on magnets or on bands as narrow as its holes', whose masses depend strongly on the functional and the U, and whose real carriers often hop as small polarons."}}, "run_times": {"this_property": ["r²SCAN+U single point with band energies, 5 runs (18 atoms, 5×5×5 k-mesh, spin-polarised): from 11 s (bands at 57 k-points) to 50 s (bands at 148 k-points) on 16 vCPUs, summing to 2.4 min.", "BoltzTraP2, band interpolation and Boltzmann transport (18 atoms, 8 bands, 323 irreducible k-points): 6 s on 4 vCPUs (Intel Xeon).", "Together these used 38 vCPU-minutes."]}}